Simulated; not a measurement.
{"formula": "FeZr6Cl14", "space_group": "Cmce", "property": "lattice thermal conductivity", "of": {"temperature_K": 300}, "method": {"name": "the phonons' Boltzmann equation with three-phonon, four-phonon and isotope scattering, and wave-like tunnelling between branches, on forces from r²SCAN+rVV10", "program": "The DFT code, phono3py 4.13 and FourPhonon 1.3, with our own scripts for the force constants", "known_error": "In our test of r²SCAN near 300 K on 44 crystals that are bonded in three dimensions, it lay typically 13% above single crystals' measured values and 50% above polycrystals', and one in ten was off by a factor of 2."}, "notes": ["The crystal is taken as perfectly ordered, and any mixing of its elements on one kind of site, as in a solid solution, would usually lower the conductivity, and greatly if their masses differ widely.", "The conductivity is a mean over directions, for the perfect lattice as it is at 0 K, whether or not that survives to this temperature.", "The force constants were fitted to the forces in 36 randomly displaced supercells, with Born charges found by perturbation theory with r²SCAN.", "The strongest bonds set the cubic forces' share, which says little of a loosely held atom.", "The carriers' medians are weighted by the heat that each mode carries, and that of the free path needn't be the product of the other two. These medians follow whichever modes still carry the heat, so more scattering can raise them.", "Branches are counted from the lowest at each wavevector.", "The phonons' mesh has 90 wavevectors, and a listed mode's share of the heat is that of all its equivalent wavevectors together. The modes nearest Γ also stand for the longer waves that the mesh misses, so their shares, and those of the lowest frequencies, depend on the mesh.", "Tunnelling between branches is in the conductivity, and is left out of the shares of the heat and of the medians.", "An element's sites are numbered in the order in which the structure lists them.", "Wavevectors q are in the reciprocal axes of the conventional cell.", "The remaining notes are on the crystal's structure and ground state.", "The gap of a halide in r²SCAN+rVV10 is typically 25 to 35% too narrow, by our tests."], "structure": {"cell": {"a": 14.314, "b": 12.76, "c": 11.774}, "sites": [["Fe", "4a", 0, 0, 0], ["Zr", "8f", 0, 0.155, 0.1131], ["Zr", "16g", 0.1219, 0.0739, 0.8809], ["Cl", "8d", 0.2536, 0, 0], ["Cl", "8e", 0.25, 0.3401, 0.25], ["Cl", "8f", 0, 0.1571, 0.7398], ["Cl", "16g", 0.1245, 0.0868, 0.2487], ["Cl", "16g", 0.1241, 0.2455, 0.9927]], "relaxed_in": "r²SCAN+rVV10", "starting_structure": "a calculated one from the Materials Project"}, "values": {"conductivity_W_per_m_K": 1.5, "conductivity_by_axis_W_per_m_K": {"a": 1.5, "b": 1.3, "c": 1.7}, "isotopically_pure_conductivity_W_per_m_K": 1.5, "conductivity_in_100_nm_grains_W_per_m_K": 1.0, "conductivity_by_axis_within_one_100_nm_grain_W_per_m_K": {"a": 1.0, "b": 0.85, "c": 1.1}, "frequency_below_which_heat_is_carried_in_100_nm_grains_cm-1": {"50%": 31, "90%": 147}, "percent_of_heat_by_the_lowest_three_branches_in_100_nm_grains": 69, "lattice_thermal_diffusivity_mm2_per_s": 1.0, "isochoric_heat_capacity_MJ_per_m3_K": 1.49, "heat_carriers": {"median_free_path_nm": 54, "median_speed_km_per_s": 1.9, "median_lifetime_ps": 26, "percent_of_heat_capacity_that_carries_half_the_heat": 0.52}, "frequency_below_which_heat_is_carried_cm-1": {"50%": 27, "90%": 54}, "percent_of_heat_by_frequency_cm-1": {"0 to 20": 27, "20 to 40": 55, "40 to 60": 8, "60 to 80": 0, "80 to 100": 1, "100 to 120": 0, "120 to 140": 1, "140 to 160": 1, "160 to 180": 2, "over 180": 4}, "percent_of_heat_by_branch": {"1": 33, "2": 26, "3": 19, "4": 7, "5": 2, "6": 1, "7 to 126": 13}, "modes_that_carry_the_most_heat": [{"branch": 3, "at": "q = (0, 0, 1/5)", "equivalent_wavevectors": 2, "frequency_cm-1": 19, "speed_km_per_s": 3.3, "lifetime_ps": 62, "percent_of_heat": 5.3}, {"branch": 1, "at": "q = (1/3, 1/3, 1/5)", "equivalent_wavevectors": 8, "frequency_cm-1": 24, "speed_km_per_s": 2.0, "lifetime_ps": 34, "percent_of_heat": 5.2}, {"branch": 1, "at": "q = (0, 1/3, 1/5)", "equivalent_wavevectors": 4, "frequency_cm-1": 19, "speed_km_per_s": 2.1, "lifetime_ps": 41, "percent_of_heat": 3.9}, {"branch": 2, "at": "q = (1/3, 1/3, 1/5)", "equivalent_wavevectors": 8, "frequency_cm-1": 28, "speed_km_per_s": 1.9, "lifetime_ps": 27, "percent_of_heat": 3.5}, {"branch": 2, "at": "q = (1/3, 0, 1/5)", "equivalent_wavevectors": 4, "frequency_cm-1": 20, "speed_km_per_s": 2.2, "lifetime_ps": 35, "percent_of_heat": 3.4}, {"branch": 3, "at": "q = (1/3, 0, 0)", "equivalent_wavevectors": 2, "frequency_cm-1": 28, "speed_km_per_s": 3.3, "lifetime_ps": 25, "percent_of_heat": 3.4}, {"branch": 4, "at": "q = (0, 1/3, 1/5)", "equivalent_wavevectors": 4, "frequency_cm-1": 37, "speed_km_per_s": 2.9, "lifetime_ps": 16, "percent_of_heat": 3.2}, {"branch": 1, "at": "q = (1/3, 0, 1/5)", "equivalent_wavevectors": 4, "frequency_cm-1": 19, "speed_km_per_s": 1.9, "lifetime_ps": 43, "percent_of_heat": 3.2}], "heat_capacity_weighted_anharmonic_linewidth_percent_of_frequency": 1.8, "cubic_forces_at_classical_thermal_displacements_percent_of_harmonic": 17, "four_phonon_percent_of_heat_carrying_phonons_scattering": 11, "tunnelling_percent_of_conductivity": 10}, "ground_state": {"method": "r²SCAN+rVV10", "program": "dft", "energy_above_hull_meV_per_atom": 0, "magnetic_order": "none"}, "notes_on_the_results": {"notes": ["The conductivity would be 12% higher without four-phonon scattering, and unchanged in the relaxation-time approximation.", "Our own correction for the longest sound waves, which phono3py's mesh samples poorly, gives 19% of the conductivity.", "The grains' walls are taken to scatter every phonon. The conductivity in grains includes 0.16 W/(m K) of tunnelling, which was calculated again with the walls' scattering added to the modes' widths. The values by axis within one grain include tunnelling.", "Tunnelling isn't calculated again for the mean values without four-phonon scattering and with one isotope of each element, but is held at 0.16 W/(m K).", "By the fitted force constants, the lowest optical mode at Γ is 34 cm⁻¹, with 67% of its kinetic energy on Cl (30% on Cl4 and 13% on Cl2) and 33% on Zr (27% on Zr2); and the lowest mode of the waves that double the cell, at q = (0, 0, 1/2), is 29 cm⁻¹, moving the atoms mostly along a, with 52% of its kinetic energy on Cl (16% on Cl4 and 11% on Cl5) and 45% on Zr (31% on Zr2 and 13% on Zr1). Under 40 cm⁻¹ the fit can be off by tens of cm⁻¹, and can hide a weak instability. A mode can be low because its atoms are heavy, so these shares needn't show which atom is held most loosely.", "A separate calculation of its harmonic spectrum, by frozen waves, found no imaginary mode at its own wavevectors."]}, "run_times": {"this_property": ["Drawing of randomly displaced supercells: 3 s on 4 vCPUs (AMD EPYC).", "r²SCAN+rVV10 single point, 40 runs: from 31 s (168 atoms, 2 k-points) to 4.0 min (210 atoms, 4 k-points) on 16 vCPUs, summing to 72 min.", "r²SCAN DFPT permittivity and Born charges with their ground state (42 atoms, 16 k-points, further k-points of its own for the field's response): 91 s on 16 vCPUs (Intel Xeon).", "phono3py and FourPhonon, phonon Boltzmann transport with three-phonon scattering and randomly sampled four-phonon processes, after a fit of force constants to given forces (42 atoms, 90 three-phonon q-points): 6.5 min on 16 vCPUs (AMD EPYC).", "Together these used 21 vCPU-hours."]}}